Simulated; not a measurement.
{"formula": "MgHfCoNi", "space_group": "F-43m", "property": "Bader charges", "method": {"name": "r²SCAN, with Bader's analysis of the density", "program": "our DFT code", "known_error": "In our tests on over 100 crystals, our DFT code's and VASP's mean charges of an element differed by 0.01 e in the median, and by about 0.3 e at most, in perchlorates, where our DFT code's match a calculation with all the electrons."}, "notes": ["A Bader charge is not an oxidation state: in a salt it's usually smaller, and in an alloy it also counts how the atoms share the space.", "Our own script averages the atoms' charges, and gives any maximum of the density on a bond between two like atoms of a non-metal or metalloid to those atoms.", "Electrons between the atoms, as in an electride, count as an atom's unless the density has a maximum there.", "The values leave out spin–orbit coupling.", "The remaining notes are on the crystal's structure and ground state.", "r²SCAN puts the magnetic metals Cr, Fe and Co too low in energy beside many of their compounds, so one that has been made can seem unstable, most of all where that element is among its competing phases.", "r²SCAN can give a metal moments that are too large, or that the real one lacks, and can choose the wrong order."], "structure": {"cell": {"a": 6.176}, "sites": [["Mg", "4a", 0, 0, 0], ["Hf", "4b", 0.5, 0.5, 0.5], ["Co", "4c", 0.25, 0.25, 0.25], ["Ni", "4d", 0.75, 0.75, 0.75]], "relaxed_in": "r²SCAN", "starting_structure": "a calculated one from the Alexandria database"}, "values": {"mean_charges_e": {"Mg": 1.57, "Hf": 1.33, "Co": -1.33, "Ni": -1.57}, "mean_basin_volumes_Å3": {"Mg": 5.2, "Hf": 14.6, "Co": 19.3, "Ni": 19.8}}, "ground_state": {"method": "r²SCAN", "program": "our DFT code", "energy_above_hull_meV_per_atom": 57, "magnetic_order": "antiferromagnetic"}, "run_times": {"this_property": ["Our DFT code, r²SCAN single point with Bader charges (8 atoms, 720 k-points, spin-polarised): 75 s on 4 vCPUs (AMD EPYC)."]}}